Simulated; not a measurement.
{"formula": "Zr6RuIr", "space_group": "I4/mmm", "property": "Mössbauer parameters", "of": {"nucleus": "193Ir"}, "method": {"name": "r²SCAN", "program": "dft", "known_error": "These runs use's own PAW data, which differ from the ground state's."}, "notes": ["Spin–orbit coupling is left out, which can move the gradients at and beside Ir. In our tests it moved some heavy elements' by next to nothing, and Bi's in Bi₂Se₃ by over half."], "structure": {"cell": {"a": 4.651, "c": 14.941}, "sites": [["Zr", "4e", 0, 0, 0.249], ["Zr", "8g", 0, 0.5, 0.1089], ["Ru", "2a", 0, 0, 0], ["Ir", "2b", 0, 0, 0.5]], "relaxed_in": "r²SCAN", "starting_structure": "a calculated one from the Alexandria database"}, "values": {"sites": {"Ir": {"isomer_shift_mm_per_s": 1.6, "quadrupole_splitting_mm_per_s": -0.43, "Vzz_1e21_V_per_m2": -2.81, "asymmetry": 0, "Vzz_axis": "along c"}}}, "ground_state": {"method": "r²SCAN", "program": "dft", "energy_above_hull_meV_per_atom": 73, "magnetic_order": "none"}, "notes_on_the_results": {"notes": ["The parameters are for atoms at rest. Velocities are for the γ ray of 73 keV. The splitting has the sign of eQVzz, for the ground level's tabulated quadrupole moment Q of +751 mb (Stone, IAEA, INDC(NDS)-0833, 2021).", "By Löwdin's projections in the DFT code, Ir's d orbitals hold 7.99 electrons, and dxy + dx²−y² − (dxz + dyz)/2 − dz² is +0.07, with z along the axis of Vzz. These counts move charge from anions to cations, so they compare only between sites with like neighbours, and to about 0.03 electron. A positive imbalance makes Vzz more positive, but uneven p orbitals, which aren't counted, often outweigh it.", "The isomer shift is against Ir metal, from the density at the nucleus by a straight line that is fitted to the measured shifts of 7 sites. So few sites make the known error itself unsure, and five of them are complex ions, which we calculated in salts of our own choice."]}, "run_times": {"this_property": ["r²SCAN single point with electric field gradients (8 atoms, 2,700 k-points): 2.0 min on 4 vCPUs (Intel Xeon).", "r²SCAN single point with electric field gradients on a coarser k-mesh as a check (8 atoms, 1,200 k-points): 70 s on 4 vCPUs (Intel Xeon).", "r²SCAN single point (8 atoms, 576 k-points): 19 s on 4 vCPUs (AMD EPYC).", "Together these used 14 vCPU-minutes."]}}